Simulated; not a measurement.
{"formula": "NaCd2GaF8", "space_group": "Cmmm", "property": "spin–orbit splittings at the band edges", "method": {"name": "r²SCAN with spin–orbit coupling", "program": "dft", "known_error": "In our tests on 11 semiconductors with no atom heavier than tellurium, r²SCAN's split-off energies were typically 5% under the measured ones (in Carrier and Wei, arXiv:cond-mat/0403409), while its gaps are usually too narrow, and its spin splittings have had only one test against measurement (Sakano et al., arXiv:1205.3005)."}, "notes": ["The bands, and so the gap, were made self-consistent with spin–orbit coupling, with no atom moved.", "The crystal has an inversion, which with time reversal keeps every level twofold, so no band's spins are split.", "Coordinates of k are in the reciprocal axes of the conventional cell.", "The remaining notes are on the crystal's structure and ground state.", "The gap of a halide in r²SCAN is typically 25 to 35% too narrow, by our tests."], "structure": {"cell": {"a": 6.97, "b": 6.99, "c": 6.802}, "sites": [["Na", "2a", 0, 0, 0], ["Cd", "4l", 0, 0.5, 0.2521], ["Ga", "2d", 0, 0, 0.5], ["F", "4g", 0.3069, 0, 0], ["F", "4h", 0.2785, 0, 0.5], ["F", "8n", 0, 0.1833, 0.2971]], "relaxed_in": "r²SCAN", "starting_structure": "a calculated one from the Alexandria database"}, "values": {"r²SCAN_gap_without_the_coupling_eV": 4.56, "r²SCAN_gap_with_the_coupling_eV": 4.56, "valence_top_at": "near k = (0.33, 0, 0)", "conduction_bottom_at": "Γ", "valence_spin_splitting_meV": 0, "valence_spin_splitting_coefficient_α_eV_Å": 0, "conduction_spin_splitting_meV": 0, "conduction_spin_splitting_coefficient_α_eV_Å": 0}, "ground_state": {"method": "r²SCAN", "program": "dft", "energy_above_hull_meV_per_atom": 32, "magnetic_order": "none"}, "notes_on_the_results": {"notes": ["Without the coupling, neither edge is a threefold level that lies clear of the other bands, so no split-off energy is given."]}, "run_times": {"this_property": ["r²SCAN+SOC single point with band energies (12 atoms, 72 k-points, with a search for the band edges over many further k-points): 18 s on 16 vCPUs (Intel Xeon)."]}}